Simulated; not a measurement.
{"formula": "Sc2AlGe2", "space_group": "C2/m", "property": "orbital make-up of the electronic states", "method": {"name": "r²SCAN, with Löwdin's projections of the states", "program": "our DFT code", "known_error": "In our tests on 61 crystals, our DFT code and VASP agreed within 0.05 eV on a centre and 1 point on a share nine times in ten, but another choice of orbitals often changes a share by 10 to 60% of itself, and typically moves a centre by 0.1 eV, or by 0.3 for an early metal's d and 0.7 for a metal's p."}, "notes": ["Our DFT code projects the states on free atoms' orbitals, made orthogonal by Löwdin's method, and our own script averages over energy, so counts and shares are approximate.", "A shell's centre is the mean energy of the middle 80% of its filled states, over all its element's atoms, and its marks are the means around their 10% and 90% points. Its count includes its share of the bonds, so a formally empty shell has one too.", "Energies are from the Fermi level, and states are counted down to −17 eV. A shell may have gaps between its marks, so its centre is a mean and needn't be a level. Weight in a distant band can pull a mark far out, and the centre too.", "Densities of states are of both spins, and are converged to about 5%, except beside narrow peaks and in dips. Those at the Fermi level are averaged over about 0.1 eV, so beside a steep edge they take in its tail.", "The rest of the states lies in shells that aren't named, such as most elements' outer s, or in no orbital, as between the atoms. Most metals' empty p shells aren't projected on, so their neighbours' counts and shares take in part of that weight.", "The d shell of Sc is wide enough to take in part of the neighbours' states, so its weight in the filled states and at the Fermi level can be too high."], "caution": "The crystal's structure or ground state is in some doubt; see the notes after the results.", "values": {"filled_shells": {"Sc 3d": {"electrons_per_atom": 2.0, "centre_eV": -1.87, "lower_mark_eV": -6.1, "upper_mark_eV": -0.3}, "Al 3p": {"electrons_per_atom": 2.2, "centre_eV": -4.4, "lower_mark_eV": -10.2, "upper_mark_eV": -0.9}, "Ge 4s": {"electrons_per_atom": 1.3, "centre_eV": -9.18, "lower_mark_eV": -11.2, "upper_mark_eV": -4.1}, "Ge 4p": {"electrons_per_atom": 3.1, "centre_eV": -3.46, "lower_mark_eV": -6.8, "upper_mark_eV": -1.2}}, "states_at_the_fermi_level_per_eV_per_atom": 0.33, "mean_states_per_eV_per_atom_in_ranges_from_the_fermi_level": {"−1.5 to 0 eV": 0.46, "−0.3 to 0 eV": 0.34, "0 to 0.3 eV": 0.41, "0 to 1.5 eV": 0.53}, "shares_at_the_fermi_level_percent": {"Sc 3d": 69, "Ge 4p": 14, "Al 3p": 8, "Ge 4s": 1, "the rest": 8}, "states_at_the_fermi_level_per_eV_per_atom_of_its_element": {"Sc 3d": 0.57, "Al 3p": 0.13, "Ge 4s": 0.011, "Ge 4p": 0.12}}, "structure": {"cell": {"a": 10.433, "b": 4.046, "c": 9.654, "beta": 115.33}, "sites": [["Sc", "4i", 0.0107, 0, 0.1774], ["Sc", "4i", 0.1836, 0, 0.6038], ["Al", "4i", 0.2934, 0, 0.1682], ["Ge", "4i", 0.3596, 0, 0.9334], ["Ge", "4i", 0.4583, 0, 0.6064]], "relaxed_in": "r²SCAN", "starting_structure": "a calculated one from the Alexandria database"}, "ground_state": {"method": "r²SCAN", "program": "our DFT code", "energy_above_hull_meV_per_atom": 58, "magnetic_order": "none"}, "notes_on_the_results": {"notes": ["Within 1.5 eV of the Fermi level the density of states, per eV and atom and averaged over about 0.1 eV, is highest (0.83) at +1.40 eV. Within 1.5 eV of the Fermi level it is lowest (0.30) at the lower end of that range.", "The remaining notes are on the crystal's structure and ground state.", "Another structure of this formula, one built by analogy with a form of Sc₂AlSi₂, in space group P4/mbm, lies 46 meV per atom below the crystal."]}, "run_times": {"this_property": ["Our DFT code, r²SCAN single point with density of states (10 atoms, 10×10×10 k-mesh, 18×18×18 k-mesh for the density of states): 2.2 min on 16 vCPUs (Intel Xeon)."]}}